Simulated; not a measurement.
{"formula": "La3MgAl", "space_group": "Cmcm", "property": "relaxed structure and formation energy", "method": {"name": "r²SCAN", "program": "dft", "known_error": "On alloys and other crystals with few anions or none in our tests, it missed measured formation enthalpies by 0.05 eV per atom and volumes by 1.5% on average. Its competing phases and elements may have used any of our builds. Put on one zero, their energies agreed within 0.13 meV per atom in nine of ten, but about one magnetic run in fifty ended in another state."}, "notes": ["A learned potential took the relaxation's first steps, and DFT finished it. No distortion of lower symmetry was looked for, except any that an order of spins or orbitals brings, so the crystal may be unstable against one.", "The hull is built from a list of measured and predicted phases of these elements, in the same method. Most of those were relaxed by a learned potential and then loosely by DFT, which in a few left the potential's cell as it was.", "The states at the Fermi level are averaged over about 0.1 eV.", "A label such as La1 counts that element's sites, in the structure's order.", "The formation energy is relative to double hcp La, hcp Mg and fcc Al.", "Our list of phases has no other structure of this formula, so none was compared.", "r²SCAN can give a metal moments that are too large, or that the real one lacks, and can choose the wrong order."], "caution": "Some of these results are doubtful; see the notes after them.", "values": {"formation_energy_eV_per_atom": -0.211, "energy_above_hull_meV_per_atom": 36, "cohesive_energy_eV_per_atom": 3.63, "band_gap_eV": 0.0, "states_at_fermi_level_per_eV_per_atom": 0.68, "unenhanced_sommerfeld_coefficient_mJ_per_K2_per_mol_of_atoms": 1.61, "density_g_per_cm3": 4.98, "volume_Å3_per_atom": 31.22, "magnetic_order": "antiferromagnetic", "kind_of_order_is_decided_in_this_method": false, "net_moment_μB_per_formula_unit": 0.0, "dimensions_of_bonding": 3, "is_polar": false, "nearest_neighbours_Å": {"La–Al": 3.34, "La–Mg": 3.35}, "neighbours": {"La1": "2 Mg at 3.36 Å, 2 Al at 3.37 Å and 9 La (3 at 3.77, 2 at 3.79 and 4 at 3.93 Å)", "La2": "4 Al (2 at 3.34 and 2 at 3.36 Å), 4 Mg (2 at 3.35 and 2 at 3.36 Å) and 6 La (2 at 3.77 and 4 at 3.93 Å)", "La3": "2 Mg at 3.35 Å, 2 Al at 3.36 Å and 9 La at 3.77 to 3.93 Å", "Mg": "8 La (4 at 3.35 and 4 at 3.36 Å)", "Al": "8 La (2 at 3.34, 4 at 3.36 and 2 at 3.37 Å)"}, "shortest_distances_of_other_pairs_Å": {"Mg–Al": 3.76}, "lowest_mixture_of_other_formulas": [{"formula": "La3Al", "space_group": "P6_3/mmc", "share_of_atoms": 0.6, "formation_energy_eV_per_atom": -0.259, "structure_is_from": "the Materials Project"}, {"formula": "LaMg2", "space_group": "Fd-3m", "share_of_atoms": 0.3, "formation_energy_eV_per_atom": -0.15, "structure_is_from": "the Materials Project"}, {"formula": "LaAl", "space_group": "Cmcm", "share_of_atoms": 0.1, "formation_energy_eV_per_atom": -0.466, "structure_is_from": "the Materials Project"}], "energy_above_that_mixture_meV_per_atom": 36}, "structure": {"cell": {"a": 5.561, "b": 20.211, "c": 5.555}, "sites": [["La", "4c", 0, 0.0631, 0.25], ["La", "4c", 0, 0.2495, 0.25], ["La", "4c", 0, 0.4359, 0.25], ["Mg", "4c", 0, 0.6567, 0.25], ["Al", "4c", 0, 0.8425, 0.25]], "relaxed_in": "r²SCAN", "before_relaxation": {"source": "a calculated one from the Alexandria database", "space_group": "Cmcm", "cell": {"a": 5.525, "b": 20.001, "c": 5.52}, "sites": [["La", "4c", 0, 0.0592, 0.25], ["La", "4c", 0, 0.2477, 0.25], ["La", "4c", 0, 0.4339, 0.25], ["Mg", "4c", 0, 0.6553, 0.25], ["Al", "4c", 0, 0.8444, 0.25]]}}, "notes_on_the_results": {"notes": ["The magnetic order is undecided, since the lowest states are too close to rank with confidence.", "In its magnetic order, a distortion shifts atoms by up to 0.01 Å, which is averaged out in the structure that is given."]}, "run_times": {"relaxation_and_ground_state": ["The learned potential PET-MAD, first guess at the structure, which DFT may not use (10 atoms): 13 s on 4 vCPUs (AMD EPYC).", "r²SCAN single point, 10 runs (10 atoms): from 11 s (100 k-points, light settings) to 73 s (100 k-points, spin-polarised, light settings) on 4 vCPUs (AMD EPYC), summing to 6.0 min.", "r²SCAN single point, 18 runs (spin-polarised): from 12 s (20 atoms, 50 k-points, light settings) to 88 s (20 atoms, 192 k-points) on 16 vCPUs (AMD EPYC), summing to 6.9 min.", "r²SCAN relaxation, 3 runs (spin-polarised): from 15 s (10 atoms, 128 k-points, 2 steps) to 2.6 min (20 atoms, 192 k-points, 4 steps) on 16 vCPUs (AMD EPYC), summing to 3.3 min.", "r²SCAN single point with band energies (20 atoms, 192 k-points, bands at 259 k-points, spin-polarised): 3.4 min on 16 vCPUs (AMD EPYC).", "Together these used 4.0 vCPU-hours."]}}